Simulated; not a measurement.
{"formula": "Bi3O3(AsO4)", "space_group": "R3m", "property": "effective masses", "method": {"name": "r²SCAN without spin–orbit coupling or phonons, as the bare bands' conductivity masses, averaged over each edge's carriers at 300 K", "program": "The DFT code and BoltzTraP2 26.3.1", "known_error": "Without spin–orbit coupling, masses in compounds of Tl, Pb, Bi, Po or At can be far off, and in our tests on two lead chalcogenides were about four times the measured ones or more."}, "notes": ["A carrier's mass is the harmonic mean over directions.", "The distance to the next band is the least at one k-point, among the states within 0.1 eV of the edge.", "Spin–orbit coupling on its heavy atoms can change the masses markedly.", "Coordinates of k are in the reciprocal axes of the conventional cell.", "The remaining notes are on the crystal's structure and ground state.", "With spin–orbit coupling a gap in r²SCAN is usually too narrow, so it needn't be nearer the real one than the gap without."], "values": {"electron_mass_mₑ": 1.1, "electron_masses_by_direction_mₑ": {"in the ab plane": 2.9, "along c": 0.47}, "electron_density_of_states_mass_mₑ": 3.1, "effective_density_of_conduction_states_at_300_K_per_cm3": 1.4e+20, "conduction_bottom_at": "zone-boundary point k = (0.5, 0, 0.5)", "distance_to_the_next_conduction_band_eV": 1.15, "hole_mass_mₑ": 2.1, "hole_masses_by_direction_mₑ": {"in the ab plane": 2.1, "along c": 2.2}, "hole_density_of_states_mass_mₑ": 7.6, "effective_density_of_valence_states_at_300_K_per_cm3": 5.3e+20, "valence_top_at": "zone-boundary point k = (0.5, 0, 0.5)", "distance_to_the_next_valence_band_eV": 0.0}, "structure": {"cell": {"a": 7.977, "c": 9.29}, "sites": [["Bi", "9b", 0.1563, 0.8437, 0], ["As", "3a", 0, 0, 0.6456], ["O", "3a", 0, 0, 0.8309], ["O", "9b", 0.2083, 0.7917, 0.7457], ["O", "9b", 0.2177, 0.7823, 0.2473]], "relaxed_in": "r²SCAN", "starting_structure": "a calculated one, made by putting other elements into a structure from the Materials Project or the Crystallography Open Database and relaxing it with the learned potential PET-OMat"}, "ground_state": {"method": "r²SCAN", "program": "dft", "energy_above_hull_meV_per_atom": 57, "magnetic_order": "none"}, "notes_on_the_results": {"notes": ["The remaining notes are on the crystal's structure and ground state.", "Without spin–orbit coupling, a wide gap in r²SCAN of an oxide of Bi is typically within about 10% of the measured edge of absorption."]}, "run_times": {"this_property": ["r²SCAN single point with band energies, 3 runs (11 atoms, 54 k-points): from 8 s (bands at 1 k-point) to 18 s (bands at 58 k-points) on 4 vCPUs (AMD EPYC), summing to 38 s.", "r²SCAN single point with band energies, 4 runs (11 atoms, 54 k-points): from 13 s (bands at 257 k-points) to 23 s (bands at 320 k-points) on 16 vCPUs (AMD EPYC), summing to 73 s.", "BoltzTraP2, band interpolation and Boltzmann transport (11 atoms, 3 bands, 555 irreducible k-points): 25 s on 4 vCPUs (AMD EPYC).", "Together these used 24 vCPU-minutes."]}}